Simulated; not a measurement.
{"fragment": "O2", "formula": "O2", "covered_by": "(EtCp)*, 2 in the cell, or 1.3 a nm²", "abbreviations": {"EtCp": "ethylcyclopentadienyl, C7H9"}, "face": "Ru(0001)", "about": "Part of a network of reactions for the thermal atomic layer deposition of Ru on itself. The slab was cut from the crystal at rev-vdW-DF2's lattice (a = 2.711, c = 4.276 Å), and is 6.4 Å thick, with its lowest 50% of atoms held. In rev-vdW-DF2's tests of this slab with Cl, CO and an adatom, a finer k-mesh than the energies' moved an energy of adsorption by up to 0.01 eV (0.5%), a wider cell (where the site was the same) by 0.01 eV (0.6%), and more held layers by 0.07 eV (3.3%), where the percentages are of those energies' mean size.", "method": "Plane-wave PAW DFT in our DFT code. rev-vdW-DF2 made the structures and vibrations, from starts that learned potentials proposed, and r²SCAN+rVV10, optB88-vdW and RPBE are single points on those structures. optB88-vdW is close kin to rev-vdW-DF2, so their agreement shows little. RPBE has no dispersion, so it binds large fragments too weakly, to the slab and to each other. A star marks what is adsorbed. Energies are electronic, with no zero-point energy unless they say so. PET-MAD ran with D3 dispersion. The slab is Ru100, with its lowest 50 atoms held, in a cell of 1.59 nm² by 25 Å, with a dipole correction. Its k-mesh is 2×2 shifted for structures and 3×3 shifted for energies, which are extrapolated from a Gaussian smearing of 0.2 eV. Each energy had a search for lower electronic states. rev-vdW-DF2's also tested for a magnet, and the other methods have spin only where it found one. In a bond or a structure the slab's atoms are marked (s) and the layer's (l), and z is from the slab's highest atom under the layer alone. Atoms count as bonded within 1.22 times the sum of their covalent radii plus 0.1 Å, and hollows of different stacking aren't told apart. Wavenumbers are with the slab held still, so by the reduced mass the stretch of a bond to one of its atoms is too low, by up to about half where that atom is much the lighter. The layer is held still too, so the stretch of a heavy atom's bond to one of its light atoms can be several times too low. The layer's copies are spectators, and whatever the equation names is added to them. Every structure has that same count, which stay whole on the slab but are arranged anew, and its energy is taken against the layer alone, as its own search arranged it, which needn't be the lowest way. What is added can squeeze the spectators into the rest of a small cell, which can cost more than on a wide face at this coverage. Only a metal atom that is added, bare or in a complex, may bond to spectators, and not if one of its ligands is their like. Any other bond to one counts as another species, and so as another step. Whether such a layer would form, or last at a process's temperature, isn't tested here.", "the_layer_alone_in_rev-vdW-DF2": {"copies_by_their_bonds": {"C to 1 Ru (×5)": 2}}, "known_errors": ["Against 9 binding energies of H, O and small molecules on Ru, Rh and Ir, derived from measurements, the mean absolute error was 0.33 eV (29% of the mean size) in rev-vdW-DF2, 0.49 (43%) in r²SCAN+rVV10, 0.33 (29%) in optB88-vdW and 0.29 (25%) in RPBE. In rev-vdW-DF2, all of them were too strong. RPBE's error is mostly that of NH₃ and two alkanes, which it binds too weakly or not at all. In rev-vdW-DF2, 7 differences between them of over 0.2 eV (0.61 on average) were 25% off, and 100% had the right sign. So rev-vdW-DF2 missed our pass mark (0.2 eV and 25%, with differences under 50% off and 85% right in sign). Trends between faces are barely tested. No measured case had a halogen, a precursor or a large ligand, or was on Mo or a compound.", "That check is of clean faces. Among spectators only two values were checked, water's binding among O on Ru and CO's barrier to burning among O on Rh (with 0.44 of a layer, against the measured 0.5), and the mean absolute error was 0.18 eV (20% of the mean size) in rev-vdW-DF2, 0.33 (37%) in r²SCAN+rVV10, 0.18 (21%) in optB88-vdW and 0.27 (30%) in RPBE. These are too few for a pass.", "A lower arrangement may exist. A fragment that is no step's reactant has seldom had such a start.", "Of 161 random states and tops on covered faces, a search twice as long from another seed found one lower by over 0.1 eV for 29 (18%), by 1.12 eV at most, and only a higher one for 25. It found one for 1 of the 2 that had none.", "In 14 random cases with no spin in the narrower cells, VASP's r²SCAN+rVV10 gave the saddles' heights over their two ends within 0.008 eV of this program's on average (1.0% of their mean size), and 0.04 eV at worst."], "search": "The learned potential PET-MAD relaxed 56 starts, and then 32 changes to the lowest. The starts brought the free molecule down onto the layer or into a hole in it, or took its poses from the clean face, so a lower form may lie behind a barrier. Some were set aside, as it broke up (4 starts); it bonded to a spectator (2 starts). Another learned potential relaxed the lowest again. DFT relaxed 5 of the proposed structures.", "reaction": "O2(g) → O2*", "its_energy_eV": {"covered": {"rev-vdW-DF2": -0.18, "r²SCAN+rVV10": -0.14, "optB88-vdW": -0.23, "RPBE": 0.02, "range": "0.25 eV, 175% of their mean size (0.09 eV without RPBE)", "signs": "too near zero to tell"}, "clean": {"rev-vdW-DF2": -1.0, "r²SCAN+rVV10": -0.82, "optB88-vdW": -1.02, "RPBE": -0.36}}, "in_rev-vdW-DF2": {"bonded": "it lies clear of the slab", "bonded_on_the_clean_face": "O to 3 Ru", "bonds_to_the_slab_Å": "none, and the nearest contact is 5.09 Å", "own_bonds_Å": {"O1–O2": 1.24}, "bader_charge_e": -0.19, "bader_charges_e": {"O1": -0.1, "O2": -0.09}, "work_function_eV": {"the_layer_alone": 4.08, "with_it": 4.46}, "moment_of_the_cell_μB": 1.8, "wavenumbers_cm-1": "20 41 56 62 84 1363", "to_the_nearest_spectators_Å": ["O1–H(l) 2.57", "O2–H(l) 2.61"], "structure_Å": "O1 0.00 0.00 4.80; O2 0.22 1.22 4.92; H(l) -1.22 0.19 2.54; H(l) 1.27 1.68 2.58"}, "notes": ["Some of the clean face's values are from a cell of another width.", "O2* is bound differently on the clean face (O to 3 Ru), so the two faces' values are of unlike states."], "doubts": ["Some of these results are doubtful; see the notes after them."], "notes_on_the_results": {"doubts": ["In rev-vdW-DF2 4 of 5 starts of O2* didn't stay as they were. The lowest of those became 2 O*, 5.51 eV below the given state, which may be short-lived.", "In rev-vdW-DF2 3 of 4 starts of O2* on the clean face didn't stay as they were. The lowest of those became 2 O*, 4.64 eV below the given state, which may be short-lived.", "On PET-MAD 13 of 40 starts of O2* on the clean face broke up, so it may split as it lands. Its state is only the lowest that stayed whole."]}, "run_times": ["a search for a fragment's layers with the learned potential PET-MAD (244 atoms): 4,527 s on 16 vCPUs (AMD EPYC).", "anneals by molecular dynamics, and relaxations with a learned potential, and not DFT (132 atoms): 118 s on one shared H100.", "relaxations with a learned potential, and not DFT, 2 runs (132 to 134 atoms): 2 s each on one shared H100.", "rev-vdW-DF2 relaxation of a slab in our DFT code, 9 runs (132 to 134 atoms): 571 to 2,320 s each on 16 vCPUs (AMD EPYC, Intel Xeon).", "rev-vdW-DF2 single point on a slab in our DFT code, with a search for lower electronic states, 3 runs (132 atoms): 70 to 841 s each on 16 vCPUs (AMD EPYC, Intel Xeon).", "a search for a fragment's poses with the learned potential PET-MAD (102 atoms): 189 s on 16 vCPUs (AMD EPYC).", "a search for a fragment's poses among spectators with the learned potential PET-MAD (134 atoms): 389 s on 16 vCPUs (Intel Xeon).", "r²SCAN+rVV10 single point on a slab in our DFT code, with a search for lower electronic states (132 atoms): 1,544 s on 16 vCPUs (Intel Xeon).", "optB88-vdW single point on a slab in our DFT code, with a search for lower electronic states (132 atoms): 393 s on 16 vCPUs (Intel Xeon).", "RPBE single point on a slab in our DFT code, with a search for lower electronic states (132 atoms): 130 s on 16 vCPUs (Intel Xeon).", "rev-vdW-DF2 single point on a slab in our DFT code, with a search for lower electronic states (134 atoms): 1,058 s on 32 vCPUs (AMD EPYC).", "rev-vdW-DF2 force constants of an adsorbate by finite differences in our DFT code (134 atoms): 747 s on 16 vCPUs (AMD EPYC).", "r²SCAN+rVV10 single point on a slab in our DFT code, with a search for lower electronic states (134 atoms): 1,825 s on 32 vCPUs (Intel Xeon).", "optB88-vdW single point on a slab in our DFT code, with a search for lower electronic states (134 atoms): 642 s on 32 vCPUs (Intel Xeon).", "RPBE single point on a slab in our DFT code, with a search for lower electronic states (134 atoms): 550 s on 32 vCPUs (Intel Xeon)."]}